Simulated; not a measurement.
{"molecule": "Zn(SMe)2", "what": "The cross section and rate for the ionisation of bis(methanethiolato)zinc by electrons, with its polarisability, in the gas", "formula": "C2H6S2Zn", "ligands": {"SMe": "methanethiolato"}, "about": "Each species is calculated as one molecule in vacuum, in its lowest form found. Molecules are chosen to fill series, and some have never been made.", "series": ["The ions of M(SMe)2, in the gas", "The ions of Zn(SMe)X, in the gas", "The ions of ZnX2, in the gas", "The ions of ZnH₂₋ₙ(SMe)ₙ, in the gas", "The ions of ZnMe₂₋ₙ(SMe)ₙ, in the gas", "The ions of ZnEt₂₋ₙ(SMe)ₙ, in the gas"], "method": {"structure": "The lowest form found of the neutral, a singlet, from starts that the learned potential OrbMol-v2 proposed. It was relaxed in ωB97X-D3(BJ), in PySCF.", "cross_section": "The binary-encounter-Bethe (BEB) model of Kim and Rudd (Phys. Rev. A 50, 3954), a formula with no fitted constant, on the binding and kinetic energies of Hartree–Fock orbitals from PySCF 2.15.1. Those are in def2-TZVP. The level with the largest share (96%) of the orbital that ωB97X-D3(BJ)'s ion lacks is moved to ωB97M-V's vertical ionisation energy, as is any that lies above that, and the others keep Hartree–Fock's energies, which are often too deep. The rates depend strongly on those levels, so they're rougher than the peak. It's the total over all the ions that a collision gives, but leaves out excitation followed by autoionisation. Orbitals of like energies are listed together. Atoms beyond Ne have that basis uncontracted, and SBKJC core potentials, after Huo and Kim (Chem. Phys. Lett. 319, 576). Ionisation from those cores is left out.", "on_G₀W₀'s_levels": "The same sum, on ωB97X-D3(BJ)'s orbitals in that basis, with their binding energies from PySCF's G₀W₀ (density-fitted, by analytic continuation), and with no level moved. Each estimates a band of the photoelectron spectrum, without spin–orbit coupling, though beyond about 20 eV a real band often breaks up into satellites. Levels that DFT puts deeper than 40 eV only keep DFT's energies, and are marked so. A level's make-up is Löwdin's, in the free atoms' orbitals.", "dipole_and_polarisability": "ωB97M-V without its VV10 term, in PySCF, with all electrons in x2c-TZVPPall and diffuse functions. The polarisability is the electronic part alone, from the dipole in small static fields."}, "checks_against_measurements": ["On 13 measured peak cross sections of main-group molecules (etchants, CO2 and halides of Si, Ga, Ge and Sn), BEB on Hartree–Fock's levels is off by a mean of 1.54 Å² (20.6%), and it misses the limits that were set beforehand (20% in values, 50% in their differences, and 85% of those with the right sign). Its mean signed error is -9.8%, and its largest is 3.71 Å². Its differences between related molecules are 38% off, and 10 of the 11 that are clearly not zero have the right sign. On those 13, BEB on G₀W₀'s levels is off by 22.7%, and misses the limits too. On 7 more (alcohols, oxides of nitrogen and C2H2), which are too few to judge, the two are off by 12.5% and 20.6%, or 16.1% and 19.5% with a rough value for SiMe4.", "The rates, and the cross sections away from the peak, aren't checked.", "On 240 measured photoelectron bands up to 20 eV, of 50 small closed-shell molecules with no metal (matched in order), G₀W₀ is off by a mean of 0.24 eV (1.6%) and at most 1.0 eV, which passes the limit of 3% that was set beforehand. On 58 measured first bands of closed shells, many with heavy atoms, G₀W₀ is off by a mean of 0.15 eV (1.3%) and at most 0.5 eV, which passes the limit of 3% that was set beforehand. Radicals' aren't checked.", "On 16 measured polarisabilities (of hydrides, halides, three metallocenes and OsO4), ωB97M-V is off by a mean of 0.31 Å³ (3.6%), which passes the limit of 6% that was set beforehand, as do its trends. It had no case like this one, so this counts as unchecked."], "vertical_ionisation_energy_eV": {"ωB97M-V": 8.92, "PBE0-D3(BJ)": 8.58, "r²SCAN-D4": 8.36, "B2GP-PLYP-D3(BJ)": 8.86, "CCSD(T)": 8.97}, "Hartree–Fock_orbitals_[binding_eV,kinetic_eV,electrons]": [[9.5, 21.7, 4, "moved to the ionisation energy"], [10.2, 22.5, 2], [11.3, 23.8, 2], [13.2, 26.3, 2], [13.4, 29.2, 2], [16.1, 25.7, 8], [21.3, 190.7, 2], [22.5, 296.4, 8], [22.7, 38.4, 2], [23.7, 116.1, 2], [27.7, 25.1, 2], [27.9, 27.9, 2], [107.0, 151.2, 6], [159.3, 79.2, 2], [306.3, 436.0, 4]], "BEB_cross_section_Å²": {"10 eV": 0.476, "12 eV": 1.71, "15 eV": 3.83, "20 eV": 7.4, "30 eV": 12.1, "50 eV": 15.6, "70 eV": 16.1, "100 eV": 15.4, "200 eV": 12.1, "500 eV": 7.18, "1000 eV": 4.42}, "its_peak": {"eV": 67, "Å²": 16.1}, "BEB_rate_coefficient_for_Maxwellian_electrons_m³_per_s": {"kT = 2 eV": {"value": 8e-16, "with_the_methods'_highest_and_lowest_ionisation_energies": [7.8e-16, 1.1e-15]}, "kT = 3 eV": {"value": 5.3e-15, "with_the_methods'_highest_and_lowest_ionisation_energies": [5.2e-15, 6.5e-15]}, "kT = 5 eV": {"value": 2.9e-14, "with_the_methods'_highest_and_lowest_ionisation_energies": [2.8e-14, 3.3e-14]}, "kT = 10 eV": {"value": 1.3e-13, "with_the_methods'_highest_and_lowest_ionisation_energies": [1.3e-13, 1.4e-13]}}, "on_G₀W₀'s_levels": {"G₀W₀_levels_[binding_eV,kinetic_eV,electrons,make-up]": [[9.1, 24.2, 4, "91% S 3p"], [9.8, 23.3, 2, "88% S 3p"], [11.0, 26.5, 2, "61% S 3p"], [12.6, 29.1, 2, "50% S 3p, 32% C 2p"], [12.8, 37.1, 2, "40% S 3p, 32% C 2p"], [15.0, 26.9, 6, "57% C 2p, 32% H 1s"], [15.1, 34.1, 2, "53% C 2p, 28% H 1s"], [17.1, 250.3, 2, "81% Zn 3d"], [17.5, 299.4, 8, "98% Zn 3d"], [20.0, 23.6, 2, "47% S 3s"], [20.5, 44.6, 2, "33% S 3s"], [24.0, 25.1, 4, "36% C 2s, 34% S 3s"], [91.2, 150.5, 6, "100% Zn 3p", "DFT's"], [138.5, 78.8, 2, "99% Zn 3s", "DFT's"], [280.3, 435.5, 4, "99% C 1s", "DFT's"]], "BEB_cross_section_Å²": {"10 eV": 0.387, "12 eV": 1.64, "15 eV": 3.8, "20 eV": 7.7, "30 eV": 13.0, "50 eV": 16.9, "70 eV": 17.4, "100 eV": 16.7, "200 eV": 13.2, "500 eV": 7.88, "1000 eV": 4.87}, "its_peak": {"eV": 68, "Å²": 17.4}, "BEB_rate_coefficient_for_Maxwellian_electrons_m³_per_s": {"kT = 2 eV": 7.7e-16, "kT = 3 eV": 5.3e-15, "kT = 5 eV": 3e-14, "kT = 10 eV": 1.4e-13}, "agreement": "Its first level, at 9.07 eV, is 2% above ωB97M-V's vertical ionisation energy. Its peak is 8% above that on Hartree–Fock's levels, and its rate at kT = 3 eV is within 1% of theirs."}, "in_ωB97M-V": {"dipole_moment_D": 1.79, "mean_polarisability_Å³": 14.4}, "atoms_in_ωB97X-D3(BJ)_Å": "Zn 0.000 0.000 0.000; C 2.590 -0.898 -1.412; S 1.594 -1.447 0.016; H 2.023 -0.951 -2.341; H 2.974 0.111 -1.271; H 3.437 -1.582 -1.485; C -0.922 2.730 1.097; S -1.593 1.449 -0.019; H -0.750 2.339 2.099; H -0.002 3.162 0.706; H -1.674 3.517 1.158", "run_times": ["ωB97X-D3(BJ) relaxations of a neutral species, with its vibrations, and its single points in four functionals and with spin–orbit coupling, and its ions at that structure, its Hartree–Fock orbitals and its dipole in small fields, in PySCF (11 atoms): 664 s on 4 vCPUs (Intel Xeon).", "ωB97X-D3(BJ) single points of a neutral and its cation, with the neutral's Hartree–Fock orbitals and G0W0 levels, in PySCF (11 atoms): 110 s on 4 vCPUs (Intel Xeon)."]}